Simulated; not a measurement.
{"step": "Ru(chd)(CO)3* → Ru(chd)(CO)2* + CO*", "covered_by": "CO*, 12 in the cell, or 7.5 a nm²", "abbreviations": {"chd": "1,3-cyclohexadiene, C6H8"}, "face": "Ru(0001)", "about": "Part of a network of reactions for the thermal atomic layer deposition of Ru on itself. The slab was cut from the crystal at rev-vdW-DF2's lattice (a = 2.711, c = 4.276 Å), and is 6.4 Å thick, with its lowest 50% of atoms held. In rev-vdW-DF2's tests of this slab with Cl, CO and an adatom, a finer k-mesh than the energies' moved an energy of adsorption by up to 0.01 eV (0.5%), a wider cell (where the site was the same) by 0.01 eV (0.6%), and more held layers by 0.07 eV (3.3%), where the percentages are of those energies' mean size.", "method": "Plane-wave PAW DFT in our DFT code. rev-vdW-DF2 made the structures and vibrations, from starts that learned potentials proposed, and r²SCAN+rVV10, optB88-vdW and RPBE are single points on those structures. optB88-vdW is close kin to rev-vdW-DF2, so their agreement shows little. RPBE has no dispersion, so it binds large fragments too weakly, to the slab and to each other. A star marks what is adsorbed. Energies are electronic, with no zero-point energy unless they say so. PET-MAD ran with D3 dispersion. The slab is Ru100, with its lowest 50 atoms held, in a cell of 1.59 nm² by 25 Å, with a dipole correction. Its k-mesh is 2×2 shifted for structures and 3×3 shifted for energies, which are extrapolated from a Gaussian smearing of 0.2 eV. Each energy had a search for lower electronic states. rev-vdW-DF2's also tested for a magnet, and the other methods have spin only where it found one. In a bond or a structure the slab's atoms are marked (s) and the layer's (l), and z is from the slab's highest atom under the layer alone. Atoms count as bonded within 1.22 times the sum of their covalent radii plus 0.1 Å, and hollows of different stacking aren't told apart. Wavenumbers are with the slab held still, so by the reduced mass the stretch of a bond to one of its atoms is too low, by up to about half where that atom is much the lighter. The layer is held still too, so the stretch of a heavy atom's bond to one of its light atoms can be several times too low. The layer's copies are spectators, and whatever the equation names is added to them. Every structure has that same count, which stay whole on the slab but are arranged anew, and its energy is taken against the layer alone, as its own search arranged it, which needn't be the lowest way. What is added can squeeze the spectators into the rest of a small cell, which can cost more than on a wide face at this coverage. Only a metal atom that is added, bare or in a complex, may bond to spectators, and not if one of its ligands is their like. Any other bond to one counts as another species, and so as another step. Whether such a layer would form, or last at a process's temperature, isn't tested here. Each reactant and product is at its lowest found, in a cell of its own with the whole layer. But Ru(chd)(CO)3* was sought by landing the free molecule, so a lower form may lie behind a barrier. A path may pass through such a form, and the values still count from the given one.", "the_layer_alone_in_rev-vdW-DF2": {"copies_by_their_bonds": {"C to 1 Ru": 9, "C to 3 Ru": 3}}, "search": "The learned potential PET-MAD began 18 scans and 40 guesses with the bonds half made, tried tops in 80 further arrangements of the spectators, and refined the lowest. DFT tried 4 of its lowest paths, and a lower one may exist. Moves between sites, of the spectators too, are taken to be faster than the step.", "known_errors": ["Against 15 barriers of small molecules on Ru, Rh, Ir and NiAl, derived from measurements (three are those of functionals that match molecular beams, one of them RPBE), the mean absolute error was 0.41 eV (46% of the mean size) in rev-vdW-DF2, 0.50 (55%) in r²SCAN+rVV10, 0.35 (39%) in optB88-vdW and 0.16 (18%) in RPBE. On average rev-vdW-DF2 put the 7 from the gas 0.56 eV (77%) too low, the 5 splittings on the surface 0.29 eV (31%) too low and the 3 recombinations 0.28 eV (22%) too high. In rev-vdW-DF2, 29 differences between them of over 0.2 eV (0.87 on average) were 58% off, and 86% had the right sign. So rev-vdW-DF2 missed our pass mark (0.2 eV and 25%, with differences under 50% off and 85% right in sign). RPBE met it. Trends between faces are barely tested. No measured case had a halogen, a precursor or a large ligand, or was on Mo or a silicide.", "In all 26 whole reactions that were checked against tabulated enthalpies (of metal halides, carbonyls and RuO₄), all four methods put the way from the gaseous precursor to the film too far uphill, by a mean 1.6 to 1.9 eV a molecule (47% to 57% of the mean size). Their spread doesn't show this error, and how it's shared among the steps is unknown.", "That check is of clean faces. Among spectators only two values were checked, water's binding among O on Ru and CO's barrier to burning among O on Rh (with 0.44 of a layer, against the measured 0.5), and the mean absolute error was 0.18 eV (20% of the mean size) in rev-vdW-DF2, 0.33 (37%) in r²SCAN+rVV10, 0.18 (21%) in optB88-vdW and 0.27 (30%) in RPBE. These are too few for a pass.", "A lower arrangement may exist. A fragment that is no step's reactant has seldom had such a start.", "Of 161 random states and tops on covered faces, a search twice as long from another seed found one lower by over 0.1 eV for 29 (18%), by 1.12 eV at most, and only a higher one for 25. It found one for 1 of the 2 that had none.", "In 14 random cases with no spin in the narrower cells, VASP's r²SCAN+rVV10 gave the saddles' heights over their two ends within 0.008 eV of this program's on average (1.0% of their mean size), and 0.04 eV at worst."], "outcome": "The top is a saddle that was converged on DFT's forces, with a negative curvature along its mode. DFT relaxations from its two sides gave the structures before and after it. Those could stop at 0.05 eV/Å, so either may be a shelf and no true minimum.", "top_above_the_reactants_eV": {"covered": {"rev-vdW-DF2": 0.21, "r²SCAN+rVV10": 0.32, "optB88-vdW": 0.18, "RPBE": 0.29, "range": "0.14 eV, 56% of their mean size (0.14 eV without RPBE)"}, "clean": {"rev-vdW-DF2": 0.2, "r²SCAN+rVV10": 0.23, "optB88-vdW": 0.11, "RPBE": 0.14}}, "top_above_the_free_molecule_eV": {"covered": {"rev-vdW-DF2": -3.18, "r²SCAN+rVV10": -3.69, "optB88-vdW": -2.86, "RPBE": 0.87, "range": "4.56 eV, 172% of their mean size (0.83 eV without RPBE)", "signs": "differ, but only by RPBE's"}, "clean": {"rev-vdW-DF2": -3.53, "r²SCAN+rVV10": -4.16, "optB88-vdW": -3.34, "RPBE": -1.05}}, "rise_of_the_top_from_the_clean_face_eV": {"rev-vdW-DF2": 0.35, "r²SCAN+rVV10": 0.47, "optB88-vdW": 0.48, "RPBE": 1.92, "range": "1.57 eV, 195% of their mean size (0.13 eV without RPBE)", "signs": "agree"}, "entrance": "PET-MAD pressed the molecule through the layer onto the slab and lifted it off in several ways, and DFT relaxed only the highest point of the lowest one or two, with the height of its centre held and springs that keep its bonds from stretching far, which can raise it. A point whose layer then moved by over 0.8 Å is passed over, so the easiest way in may be lower. It lay 5.6 Å from the slab, and at -0.23 eV against the free molecule in rev-vdW-DF2. So no clear barrier over the gas was seen, but the potential may hide one further in. The layer moved by up to 0.3 Å in that relaxation, so a point further in may lie higher.", "rates": {"about": "By transition-state theory, at kT/h over the highest in free energy of the top and the two sides, with no tunnelling, diffusion or count of equivalent paths. Where two fragments meet, a constant is per site, and is to be multiplied by both coverages. The adsorbate's atoms vibrate harmonically on a rigid slab, with imaginary modes and those under 50 cm⁻¹ raised to that, which understates the entropy of what is loosely bound. They leave out the layer's own vibrations and the entropy of its arrangements. The products apart have no energy here, so no rise to them is counted.", "°C": [200, 300, 400], "forward": {"rev-vdW-DF2_zero_point_change_to_the_top_eV": -0.02, "rev-vdW-DF2_prefactor_over_the_top_at_300_°C_per_s": "1.7e+13", "log10_rate_constant_per_s": {"rev-vdW-DF2": [11.2, 11.6, 11.9], "r²SCAN+rVV10": [10.0, 10.7, 11.1], "optB88-vdW": [11.5, 11.9, 12.1], "RPBE": [10.3, 10.9, 11.3], "range": [1.5, 1.2, 1.0], "range_without_RPBE": [1.5, 1.2, 1.0]}}, "from_the_gas": {"about": "Of an ideal gas that is trapped at every collision, and then either leaves or takes this step, on 15 sites a nm². It assumes a free way to where the path begins, which may be a ready hole in the layer, so the real chance may be orders of magnitude lower.", "collisions_per_site_and_s_at_10_Pa": [5000.0, 4500.0, 4200.0], "log10_chance_per_collision_if_the_way_in_is_free": {"rev-vdW-DF2": [0.0, 0.0, 0.0], "r²SCAN+rVV10": [0.0, 0.0, 0.0], "optB88-vdW": [0.0, 0.0, 0.0], "RPBE": [-17.5, -15.8, -14.6], "range": [17.5, 15.8, 14.6], "range_without_RPBE": [0.0, 0.0, 0.0]}}}, "in_rev-vdW-DF2": {"apart": {"Ru(chd)(CO)3*": "Ru to 3 Ru; C to 3 Ru (×3); O to 1 Ru (×3)"}, "along_the_path": {"before": {"eV_against_the_top_on_the_structures_mesh": -0.08, "parting_Ru1–C16_Å": 2.19, "bonded": "Ru to 3 Ru; C to 1 Ru; C to 3 Ru (×2); O to 1 Ru (×2)"}, "top": {"eV_against_the_top_on_the_structures_mesh": 0.0, "parting_Ru1–C16_Å": 2.81, "bonded": "Ru to 3 Ru; C to 2 Ru; C to 3 Ru (×2); O to 1 Ru (×2)"}, "after": {"eV_against_the_top_on_the_structures_mesh": -0.09, "parting_Ru1–C16_Å": 3.3, "bonded": "Ru to 3 Ru; C to 3 Ru (×3); O to 1 Ru (×2)"}}, "at_the_top": {"bonds_to_the_slab_Å": {"Ru1–Ru(s)": [2.61, 2.82, 3.05], "C16–Ru(s)": [1.91, 2.45], "C18–Ru(s)": [2.09, 2.36, 2.53], "O19–Ru(s)": [2.18], "C20–Ru(s)": [2.16, 2.17, 2.33], "O21–Ru(s)": [2.15]}, "own_bonds_Å": {"Ru1–C2": 2.17, "Ru1–C4": 2.24, "C2–C4": 1.43, "Ru1–C6": 2.34, "C4–C6": 1.41, "C6–C8": 1.5, "C8–C11": 1.54, "Ru1–C14": 2.25, "C2–C14": 1.42, "C11–C14": 1.51, "C16–O17": 1.17, "Ru1–C18": 1.96, "C18–O19": 1.25, "Ru1–C20": 2.03, "C20–O21": 1.26}, "bader_charge_e": -0.76, "bader_charges_e": {"Ru1": 0.61, "C2": -0.09, "C4": -0.09, "C6": -0.09, "C8": 0.05, "C11": 0.05, "C14": -0.07, "C16": 0.72, "O17": -1.09, "C18": 0.47, "O19": -1.07, "C20": 0.39, "O21": -1.05}, "work_function_eV": {"the_layer_alone": 6.45, "with_it": 5.73}, "wavenumbers_cm-1": "74i 59 71 91 102 109 135 154 174 200 216 251 255 265 302 328 337 354 367 393 398 412 420 445 472 536 537 548 590 771 817 838 862 887 944 950 992 1001 1009 1064 1115 1131 1162 1211 1267 1306 1333 1364 1396 1416 1420 1428 1453 1469 1839 2915 2929 2982 3025 3064 3076 3096 3118", "to_the_nearest_spectators_Å": ["H7–O(l) 2.54", "H9–O(l) 2.61", "O21–C(l) 2.84"], "structure_Å": "Ru1 0.00 0.00 2.22; C2 -0.50 0.86 4.14; H3 -1.30 1.61 4.15; C4 -0.79 -0.53 4.24; H5 -1.83 -0.88 4.27; C6 0.29 -1.42 4.06; H7 0.06 -2.47 3.87; C8 1.67 -1.11 4.57; H9 2.42 -1.58 3.92; H10 1.78 -1.61 5.55; C11 1.91 0.40 4.70; H12 2.92 0.67 4.36; H13 1.83 0.72 5.75; C14 0.87 1.18 3.93; H15 1.11 2.21 3.65; C16 -1.80 -2.08 1.64; O17 -2.26 -2.43 2.66; C18 1.87 0.00 1.61; O19 2.94 0.52 1.98; C20 -0.86 1.69 1.50; O21 -0.92 2.86 1.97; Ru(s) -1.03 -1.43 0.01; Ru(s) 1.63 -1.28 -0.02; Ru(s) 0.37 1.03 -0.15; Ru(s) -2.36 -3.72 -0.09; Ru(s) 3.10 1.00 -0.13; Ru(s) -2.34 0.99 0.07; Ru(s) -1.01 3.35 -0.12; O(l) 1.57 -4.12 2.67; O(l) 4.38 -2.61 2.54; C(l) -3.65 3.64 1.85"}}, "notes": ["In RPBE the reactant lies above the free molecule at this structure, so barriers and rates from that state mean little there."], "run_times": ["a search for a fragment's layers with the learned potential PET-MAD (162 atoms): 6,387 s on 16 vCPUs (Intel Xeon).", "anneals by molecular dynamics, and relaxations with a learned potential, and not DFT (124 atoms): 108 s on one shared H100.", "relaxations with a learned potential, and not DFT (124 atoms): 2 s on one shared H100.", "rev-vdW-DF2 relaxation of a slab in our DFT code, 4 runs (124 atoms): 232 to 694 s each on 16 vCPUs (AMD EPYC).", "rev-vdW-DF2 single point on a slab in our DFT code, with a search for lower electronic states, 3 runs (124 to 145 atoms): 62 to 3,178 s each on 16 vCPUs (AMD EPYC, Intel Xeon).", "a search for a fragment's poses with the learned potential PET-MAD (121 atoms): 662 s on 16 vCPUs (AMD EPYC).", "a search for a step's saddles with the learned potential PET-MAD, 3 runs (121 to 145 atoms): 1,128 to 3,219 s each on 16 vCPUs (AMD EPYC, Intel Xeon).", "a search for a fragment's poses among spectators with the learned potential PET-MAD (145 atoms): 2,286 s on 16 vCPUs (Intel Xeon).", "rev-vdW-DF2 search for a saddle and its ends in our DFT code, with the learned potential PET-MAD choosing the steps (145 atoms): 3,142 s on 16 vCPUs (AMD EPYC).", "r²SCAN+rVV10 single point on a slab in our DFT code, with a search for lower electronic states, 2 runs (124 to 145 atoms): 342 to 878 s each on 16 vCPUs (AMD EPYC, Intel Xeon).", "optB88-vdW single point on a slab in our DFT code, with a search for lower electronic states, 2 runs (124 to 145 atoms): 107 to 228 s each on 16 vCPUs (AMD EPYC, Intel Xeon).", "RPBE single point on a slab in our DFT code, with a search for lower electronic states, 2 runs (124 to 145 atoms): 279 to 328 s each on 16 vCPUs (Intel Xeon).", "rev-vdW-DF2 force constants of an adsorbate by finite differences in our DFT code, 4 runs (145 atoms): 1,195 to 2,271 s each on 16 vCPUs (AMD EPYC, Intel Xeon)."]}